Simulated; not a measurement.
{"formula": "SrIn2Sn", "space_group": "P2_1/m", "property": "Bader charges", "method": {"name": "r²SCAN, with Bader's analysis of the density", "program": "our DFT code", "known_error": "In our tests on over 100 crystals, our DFT code's and VASP's mean charges of an element differed by 0.01 e in the median, and by about 0.3 e at most, in perchlorates, where our DFT code's match a calculation with all the electrons."}, "notes": ["Sites are numbered by element in the order of the structure's list, and are given only where an element's atoms differ by 0.05 e or more.", "A Bader charge is not an oxidation state: in a salt it's usually smaller, and in an alloy it also counts how the atoms share the space.", "Our own script averages the atoms' charges, and gives any maximum of the density on a bond between two like atoms of a non-metal or metalloid to those atoms.", "Electrons between the atoms, as in an electride, count as an atom's unless the density has a maximum there.", "The values leave out spin–orbit coupling.", "The remaining notes are on the crystal's structure and ground state.", "r²SCAN puts grey tin, the reference for Sn, about 0.1 eV per atom too far below white tin, the metal (against the real difference in Mehl et al., arXiv:2010.07168). So a metal's formation energy can be about 0.1 eV too high for each Sn atom, as our fit to measured intermetallics also finds, with a wide scatter. That changes its energy above the hull only where elemental Sn is a competing phase."], "structure": {"cell": {"a": 5.102, "b": 4.882, "c": 10.229, "beta": 101.76}, "sites": [["Sr", "2e", 0.1009, 0.25, 0.2076], ["In", "2e", 0.5686, 0.25, 0.9448], ["In", "2e", 0.7423, 0.25, 0.505], ["Sn", "2e", 0.3142, 0.25, 0.6666]], "relaxed_in": "r²SCAN", "starting_structure": "a calculated one from the Alexandria database"}, "values": {"mean_charges_e": {"Sr": 1.4, "In": -0.35, "Sn": -0.69}, "charges_of_unlike_sites_e": {"In1": -0.61, "In2": -0.09}, "mean_basin_volumes_Å3": {"Sr": 22.8, "In": 33.1, "Sn": 35.7}}, "ground_state": {"method": "r²SCAN", "program": "our DFT code", "energy_above_hull_meV_per_atom": 71, "magnetic_order": "none"}, "run_times": {"this_property": ["Our DFT code, r²SCAN single point with Bader charges (8 atoms, 360 k-points): 10 s on 16 vCPUs (AMD EPYC)."]}}